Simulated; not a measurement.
{"formula": "Ba2CrO4", "space_group": "P2_1/c", "property": "infrared spectrum", "method": {"name": "r²SCAN+U (U = 1 eV on Cr), from the harmonic vibrations at Γ and the Born charges, with those charges from Berry phases, and with the electronic permittivity in HSE06", "program": "dft", "known_error": "In our tests of r²SCAN on 200 measured infrared and Raman lines of 41 crystals, half of the frequencies were within 1.6% and nine in ten within 7%, soft ones worst, but no intensity was compared with a measurement; none of those tests was on a magnet."}, "notes": ["In our tests HSE06's electronic permittivity was 5% below the measured one in MnO, and 7 to 25% below PBEsol+U's in four oxides.", "By symmetry, the optical modes are 21Ag + 21Bg, seen in Raman spectra alone; and 20Au + 19Bu, seen in infrared spectra alone.", "Only a few kinds of bond are examined in naming a mode's motion, so it may also stretch others.", "The magnetic order has less symmetry than the atoms, and the modes are averaged over its domains, so any splitting that it causes is left out.", "The lines are at their harmonic, transverse frequencies. Stability away from Γ wasn't calculated. Intensities are areas, averaged over directions and for a mole of the formula as it's written. A relative one has the largest as 100, and is null where symmetry forbids the line. Brackets give the direction of the field that is absorbed. Only the main shares of the kinetic energy are given.", "The remaining notes are on the crystal's structure and ground state.", "In our tests on oxides, the gap in r²SCAN with a U missed measured ones by 0.5 eV on average, and was about as often too wide as too narrow.", "r²SCAN+U can choose the wrong magnetic order, or give one to a crystal that really has none.", "With a U, an order of the d orbitals can distort a crystal far more than it really does."], "caution": "Some of these results are doubtful; see the notes after them.", "structure": {"cell": {"a": 5.972, "b": 7.636, "c": 11.801, "beta": 117.61}, "sites": [["Ba", "4e", 0.0358, 0.0023, 0.3035], ["Ba", "4e", 0.3156, 0.1533, 0.0742], ["Cr", "4e", 0.3367, 0.7184, 0.0803], ["O", "4e", 0.1477, 0.678, 0.6404], ["O", "4e", 0.2198, 0.6847, 0.4246], ["O", "4e", 0.2992, 0.0089, 0.5758], ["O", "4e", 0.3451, 0.217, 0.8346]], "relaxed_in": "r²SCAN+U (U = 1 eV on Cr)", "starting_structure": "a measured one from the Crystallography Open Database"}, "values": {"infrared_active_lines": 39, "strongest_line_cm-1": 677, "its_intensity_km_per_mol": 1074, "total_intensity_km_per_mol": 5368, "highest_polar_longitudinal_frequency_cm-1": 815, "lines": [{"frequency_cm-1": 49, "symmetry": "Au (∥ b)", "relative_intensity": 0, "raman_active": false, "kinetic_energy": "Ba 74%, O 20%"}, {"frequency_cm-1": 51, "symmetry": "Bu (⊥ b)", "relative_intensity": 4, "raman_active": false, "kinetic_energy": "Ba 64%, O 23%"}, {"frequency_cm-1": 53, "symmetry": "Ag", "relative_intensity": null, "raman_active": true, "kinetic_energy": "O 47%, Ba 47%"}, {"frequency_cm-1": 60, "symmetry": "Bg", "relative_intensity": null, "raman_active": true, "kinetic_energy": "Ba 84%"}, {"frequency_cm-1": 62, "symmetry": "Ag", "relative_intensity": null, "raman_active": true, "kinetic_energy": "Ba 82%, O 17%"}, {"frequency_cm-1": 67, "symmetry": "Au (∥ b)", "relative_intensity": 0, "raman_active": false, "kinetic_energy": "Ba 91%"}, {"frequency_cm-1": 70, "symmetry": "Bg", "relative_intensity": null, "raman_active": true, "kinetic_energy": "Ba 91%"}, {"frequency_cm-1": 73, "symmetry": "Ag", "relative_intensity": null, "raman_active": true, "kinetic_energy": "Ba 86%"}, {"frequency_cm-1": 76, "symmetry": "Bu (⊥ b)", "relative_intensity": 10, "raman_active": false, "kinetic_energy": "O 47%, Ba 46%"}, {"frequency_cm-1": 81, "symmetry": "Bg", "relative_intensity": null, "raman_active": true, "kinetic_energy": "Ba 86%"}, {"frequency_cm-1": 81, "symmetry": "Au (∥ b)", "relative_intensity": 0, "raman_active": false, "kinetic_energy": "Ba 89%"}, {"frequency_cm-1": 88, "symmetry": "Bg", "relative_intensity": null, "raman_active": true, "kinetic_energy": "Ba 87%"}, {"frequency_cm-1": 88, "symmetry": "Ag", "relative_intensity": null, "raman_active": true, "kinetic_energy": "Ba 95%"}, {"frequency_cm-1": 91, "symmetry": "Ag", "relative_intensity": null, "raman_active": true, "kinetic_energy": "Ba 93%"}, {"frequency_cm-1": 94, "symmetry": "Bu (⊥ b)", "relative_intensity": 2, "raman_active": false, "kinetic_energy": "Ba 92%"}, {"frequency_cm-1": 99, "symmetry": "Ag", "relative_intensity": null, "raman_active": true, "kinetic_energy": "Ba 83%"}, {"frequency_cm-1": 101, "symmetry": "Au (∥ b)", "relative_intensity": 0, "raman_active": false, "kinetic_energy": "Ba 77%, O 19%"}, {"frequency_cm-1": 104, "symmetry": "Bu (⊥ b)", "relative_intensity": 16, "raman_active": false, "kinetic_energy": "O 49%, Ba 44%"}, {"frequency_cm-1": 109, "symmetry": "Ag", "relative_intensity": null, "raman_active": true, "kinetic_energy": "Ba 53%, O 44%"}, {"frequency_cm-1": 109, "symmetry": "Au (∥ b)", "relative_intensity": 0, "raman_active": false, "kinetic_energy": "Ba 93%"}, {"frequency_cm-1": 113, "symmetry": "Bg", "relative_intensity": null, "raman_active": true, "kinetic_energy": "Ba 80%"}, {"frequency_cm-1": 113, "symmetry": "Au (∥ b)", "relative_intensity": 0, "raman_active": false, "kinetic_energy": "Ba 49%, O 42%"}, {"frequency_cm-1": 124, "symmetry": "Bg", "relative_intensity": null, "raman_active": true, "kinetic_energy": "O 60%, Ba 33%"}, {"frequency_cm-1": 126, "symmetry": "Bu (⊥ b)", "relative_intensity": 14, "raman_active": false, "kinetic_energy": "O 56%, Ba 35%"}, {"frequency_cm-1": 128, "symmetry": "Ag", "relative_intensity": null, "raman_active": true, "kinetic_energy": "O 79%", "motion": "turns CrO₄ groups"}, {"frequency_cm-1": 130, "symmetry": "Au (∥ b)", "relative_intensity": 5, "raman_active": false, "kinetic_energy": "O 82%", "motion": "turns CrO₄ groups"}, {"frequency_cm-1": 140, "symmetry": "Bu (⊥ b)", "relative_intensity": 3, "raman_active": false, "kinetic_energy": "Ba 55%, O 42%"}, {"frequency_cm-1": 144, "symmetry": "Bg", "relative_intensity": null, "raman_active": true, "kinetic_energy": "O 54%, Ba 44%"}, {"frequency_cm-1": 144, "symmetry": "Ag", "relative_intensity": null, "raman_active": true, "kinetic_energy": "O 59%, Cr 26%", "motion": "shifts CrO₄ groups"}, {"frequency_cm-1": 145, "symmetry": "Bu (⊥ b)", "relative_intensity": 9, "raman_active": false, "kinetic_energy": "O 55%, Ba 42%"}, {"frequency_cm-1": 146, "symmetry": "Bg", "relative_intensity": null, "raman_active": true, "kinetic_energy": "O 56%, Ba 25%, Cr 20%", "motion": "shifts CrO₄ groups"}, {"frequency_cm-1": 154, "symmetry": "Bu (⊥ b)", "relative_intensity": 15, "raman_active": false, "kinetic_energy": "O 47%, Ba 45%"}, {"frequency_cm-1": 154, "symmetry": "Bg", "relative_intensity": null, "raman_active": true, "kinetic_energy": "O 65%, Ba 29%", "motion": "turns CrO₄ groups"}, {"frequency_cm-1": 157, "symmetry": "Au (∥ b)", "relative_intensity": 16, "raman_active": false, "kinetic_energy": "O 66%, Cr 19%"}, {"frequency_cm-1": 160, "symmetry": "Ag", "relative_intensity": null, "raman_active": true, "kinetic_energy": "O 64%, Cr 29%", "motion": "shifts CrO₄ groups"}, {"frequency_cm-1": 161, "symmetry": "Bu (⊥ b)", "relative_intensity": 15, "raman_active": false, "kinetic_energy": "O 75%, Ba 16%", "motion": "turns CrO₄ groups"}, {"frequency_cm-1": 169, "symmetry": "Au (∥ b)", "relative_intensity": 25, "raman_active": false, "kinetic_energy": "O 71%"}, {"frequency_cm-1": 171, "symmetry": "Bg", "relative_intensity": null, "raman_active": true, "kinetic_energy": "O 46%, Cr 32%, Ba 22%", "motion": "shifts CrO₄ groups"}, {"frequency_cm-1": 178, "symmetry": "Ag", "relative_intensity": null, "raman_active": true, "kinetic_energy": "O 53%, Cr 30%, Ba 16%", "motion": "shifts CrO₄ groups"}, {"frequency_cm-1": 178, "symmetry": "Au (∥ b)", "relative_intensity": 2, "raman_active": false, "kinetic_energy": "O 75%, Cr 16%", "motion": "turns CrO₄ groups"}, {"frequency_cm-1": 179, "symmetry": "Bu (⊥ b)", "relative_intensity": 2, "raman_active": false, "kinetic_energy": "O 62%, Cr 21%, Ba 17%"}, {"frequency_cm-1": 183, "symmetry": "Ag", "relative_intensity": null, "raman_active": true, "kinetic_energy": "O 80%, Cr 16%", "motion": "turns CrO₄ groups"}, {"frequency_cm-1": 188, "symmetry": "Bg", "relative_intensity": null, "raman_active": true, "kinetic_energy": "O 87%", "motion": "turns CrO₄ groups"}, {"frequency_cm-1": 194, "symmetry": "Au (∥ b)", "relative_intensity": 1, "raman_active": false, "kinetic_energy": "O 55%, Cr 41%"}, {"frequency_cm-1": 200, "symmetry": "Bg", "relative_intensity": null, "raman_active": true, "kinetic_energy": "O 53%, Cr 43%", "motion": "shifts CrO₄ groups"}, {"frequency_cm-1": 261, "symmetry": "Ag", "relative_intensity": null, "raman_active": true, "kinetic_energy": "O 94%", "motion": "bends CrO₄ groups"}, {"frequency_cm-1": 263, "symmetry": "Au (∥ b)", "relative_intensity": 0, "raman_active": false, "kinetic_energy": "O 97%", "motion": "bends CrO₄ groups"}, {"frequency_cm-1": 263, "symmetry": "Bu (⊥ b)", "relative_intensity": 1, "raman_active": false, "kinetic_energy": "O 99%", "motion": "bends CrO₄ groups"}, {"frequency_cm-1": 277, "symmetry": "Au (∥ b)", "relative_intensity": 0, "raman_active": false, "kinetic_energy": "O 95%", "motion": "bends CrO₄ groups"}, {"frequency_cm-1": 277, "symmetry": "Bg", "relative_intensity": null, "raman_active": true, "kinetic_energy": "O 97%", "motion": "bends CrO₄ groups"}, {"frequency_cm-1": 285, "symmetry": "Bg", "relative_intensity": null, "raman_active": true, "kinetic_energy": "O 88%", "motion": "bends CrO₄ groups"}, {"frequency_cm-1": 287, "symmetry": "Ag", "relative_intensity": null, "raman_active": true, "kinetic_energy": "O 94%", "motion": "bends CrO₄ groups"}, {"frequency_cm-1": 289, "symmetry": "Bu (⊥ b)", "relative_intensity": 9, "raman_active": false, "kinetic_energy": "O 69%, Cr 31%", "motion": "bends CrO₄ groups"}, {"frequency_cm-1": 295, "symmetry": "Au (∥ b)", "relative_intensity": 0, "raman_active": false, "kinetic_energy": "O 64%, Cr 35%", "motion": "bends CrO₄ groups"}, {"frequency_cm-1": 300, "symmetry": "Bu (⊥ b)", "relative_intensity": 10, "raman_active": false, "kinetic_energy": "O 65%, Cr 34%", "motion": "bends CrO₄ groups"}, {"frequency_cm-1": 311, "symmetry": "Ag", "relative_intensity": null, "raman_active": true, "kinetic_energy": "O 79%, Cr 20%", "motion": "bends CrO₄ groups"}, {"frequency_cm-1": 312, "symmetry": "Bu (⊥ b)", "relative_intensity": 5, "raman_active": false, "kinetic_energy": "O 68%, Cr 31%", "motion": "bends CrO₄ groups"}, {"frequency_cm-1": 315, "symmetry": "Au (∥ b)", "relative_intensity": 5, "raman_active": false, "kinetic_energy": "O 75%, Cr 23%", "motion": "bends CrO₄ groups"}, {"frequency_cm-1": 319, "symmetry": "Bg", "relative_intensity": null, "raman_active": true, "kinetic_energy": "O 83%", "motion": "bends CrO₄ groups"}, {"frequency_cm-1": 327, "symmetry": "Ag", "relative_intensity": null, "raman_active": true, "kinetic_energy": "O 76%, Cr 23%", "motion": "bends CrO₄ groups"}, {"frequency_cm-1": 328, "symmetry": "Bg", "relative_intensity": null, "raman_active": true, "kinetic_energy": "O 77%, Cr 21%", "motion": "bends CrO₄ groups"}, {"frequency_cm-1": 342, "symmetry": "Au (∥ b)", "relative_intensity": 13, "raman_active": false, "kinetic_energy": "O 77%, Cr 21%", "motion": "bends CrO₄ groups"}, {"frequency_cm-1": 355, "symmetry": "Bu (⊥ b)", "relative_intensity": 1, "raman_active": false, "kinetic_energy": "O 85%", "motion": "bends CrO₄ groups"}, {"frequency_cm-1": 360, "symmetry": "Ag", "relative_intensity": null, "raman_active": true, "kinetic_energy": "O 75%, Cr 22%", "motion": "bends CrO₄ groups"}, {"frequency_cm-1": 371, "symmetry": "Bg", "relative_intensity": null, "raman_active": true, "kinetic_energy": "O 82%", "motion": "bends CrO₄ groups"}, {"frequency_cm-1": 640, "symmetry": "Ag", "relative_intensity": null, "raman_active": true, "kinetic_energy": "O 73%, Cr 27%", "motion": "stretches Cr–O antisymmetrically"}, {"frequency_cm-1": 652, "symmetry": "Bg", "relative_intensity": null, "raman_active": true, "kinetic_energy": "O 73%, Cr 26%", "motion": "stretches Cr–O antisymmetrically"}, {"frequency_cm-1": 654, "symmetry": "Bu (⊥ b)", "relative_intensity": 74, "raman_active": false, "kinetic_energy": "O 75%, Cr 25%", "motion": "stretches Cr–O antisymmetrically"}, {"frequency_cm-1": 673, "symmetry": "Au (∥ b)", "relative_intensity": 0, "raman_active": false, "kinetic_energy": "O 72%, Cr 28%", "motion": "stretches Cr–O antisymmetrically"}, {"frequency_cm-1": 677, "symmetry": "Bu (⊥ b)", "relative_intensity": 100, "raman_active": false, "kinetic_energy": "O 71%, Cr 29%", "motion": "stretches Cr–O antisymmetrically"}, {"frequency_cm-1": 680, "symmetry": "Bg", "relative_intensity": null, "raman_active": true, "kinetic_energy": "O 70%, Cr 29%", "motion": "stretches Cr–O antisymmetrically"}, {"frequency_cm-1": 681, "symmetry": "Ag", "relative_intensity": null, "raman_active": true, "kinetic_energy": "O 71%, Cr 29%", "motion": "stretches Cr–O antisymmetrically"}, {"frequency_cm-1": 693, "symmetry": "Au (∥ b)", "relative_intensity": 95, "raman_active": false, "kinetic_energy": "O 73%, Cr 27%", "motion": "stretches Cr–O antisymmetrically"}, {"frequency_cm-1": 704, "symmetry": "Ag", "relative_intensity": null, "raman_active": true, "kinetic_energy": "O 70%, Cr 30%", "motion": "stretches Cr–O antisymmetrically"}, {"frequency_cm-1": 723, "symmetry": "Bu (⊥ b)", "relative_intensity": 15, "raman_active": false, "kinetic_energy": "O 73%, Cr 27%", "motion": "stretches Cr–O antisymmetrically"}, {"frequency_cm-1": 729, "symmetry": "Bg", "relative_intensity": null, "raman_active": true, "kinetic_energy": "O 73%, Cr 27%", "motion": "stretches Cr–O antisymmetrically"}, {"frequency_cm-1": 731, "symmetry": "Au (∥ b)", "relative_intensity": 26, "raman_active": false, "kinetic_energy": "O 80%, Cr 20%", "motion": "stretches Cr–O antisymmetrically"}, {"frequency_cm-1": 764, "symmetry": "Ag", "relative_intensity": null, "raman_active": true, "kinetic_energy": "O 99%", "motion": "stretches Cr–O symmetrically"}, {"frequency_cm-1": 767, "symmetry": "Bu (⊥ b)", "relative_intensity": 2, "raman_active": false, "kinetic_energy": "O 98%", "motion": "stretches Cr–O"}, {"frequency_cm-1": 769, "symmetry": "Bg", "relative_intensity": null, "raman_active": true, "kinetic_energy": "O 96%", "motion": "stretches Cr–O"}, {"frequency_cm-1": 772, "symmetry": "Au (∥ b)", "relative_intensity": 2, "raman_active": false, "kinetic_energy": "O 94%", "motion": "stretches Cr–O"}]}, "ground_state": {"method": "r²SCAN+U", "program": "dft", "energy_above_hull_meV_per_atom": 0, "magnetic_order": "ferrimagnetic", "kind_of_order_is_decided_in_this_method": false}, "notes_on_the_results": {"notes": ["The second strongest line, at 693 cm⁻¹, is 95% as strong as the strongest, so a small error could make them change places.", "The Born charges, as means over directions and each element's atoms, are 2.85 for Ba, 3.40 for Cr and −2.27 for O. A line's dipole needn't follow from the mean Born charges, since their principal values run from −3.85 to −1.35 for O.", "The remaining notes are on the crystal's structure and ground state.", "The crystal's relaxation began in space group Pna2_1 with 28 atoms in the primitive cell, and didn't keep that symmetry.", "The magnetic order is undecided, since the lowest states are too close to rank with confidence."]}, "run_times": {"this_property": ["r²SCAN+U finite-difference Γ-point phonons with their ground state (28 atoms, 36 k-points, spin-polarised): 52 min on 16 vCPUs (AMD EPYC).", "r²SCAN+U single point with Berry-phase polarisation, 169 runs (28 atoms, 60 k-points, spin-polarised): 38 to 75 s each on 16 vCPUs (AMD EPYC), summing to 2.6 h.", "HSE06 single point (28 atoms, 12 k-points, spin-polarised): 24 min on 16 vCPUs (AMD EPYC).", "HSE06 DFPT permittivity and Born charges with their ground state (28 atoms, 12 k-points, spin-polarised): 42 min on 32 vCPUs (AMD EPYC).", "Together these used 84 vCPU-hours."]}}